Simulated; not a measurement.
{"formula": "TbSb3S6", "space_group": "P2_1/m", "property": "refractive index and optical absorption", "method": {"name": "r²SCAN+rVV10 by independent particles, moved to HSE06's gap, without excitons, local fields, phonons or spin–orbit coupling", "program": "our DFT code", "known_error": "We have no test with 4f electrons held in the core, and in our tests on 54 other crystals with direct gaps over 1.2 eV, it missed the refractive index measured below the gap by 3% on average."}, "notes": ["The onsets share the error of HSE06's gap. In our tests on six semiconductors with 4f electrons in the core, HSE06's gap was narrower than the measured one, mostly an edge of absorption, by 0.35 eV on average and by up to 0.6.", "Coordinates of k are in the reciprocal axes of the conventional cell.", "The remaining notes are on the crystal's structure and ground state.", "Tb is calculated as trivalent, with its 4f electrons held in the core, so their moment and levels are left out. Its PAW file is pslibrary's, regenerated with an added f projector that was set by agreement with VASP.", "Without spin–orbit coupling, a narrow gap in r²SCAN+rVV10 of a compound of Sb, Te, Hg or Tl can be too wide as well as too narrow.", "The ground state's values with spin–orbit coupling are our DFT code's without it, plus the changes that VASP finds in r²SCAN, since our DFT code can't add it with our PAW files that hold 4f electrons in the core."], "caution": "Some of these results are doubtful; see the notes after them.", "values": {"refractive_index_at_long_wavelengths": 3.02, "electronic_permittivity": 9.11, "refractive_index_at_589_nm": 3.47, "refractive_index_at_589_nm_by_polarisation": {"at 31° from a": 3.22, "along b": 3.54, "at 40° from c": 3.65}, "birefringence_at_long_wavelengths": 0.27, "birefringence_at_589_nm": 0.422, "abbe_number": null, "onset_of_direct_absorption_at_1_per_μm_eV": 2.0, "onset_above_band_gap_eV": 0.48, "onset_of_direct_absorption_at_10_per_μm_eV": 2.61, "direct_absorption_at_589_nm_per_μm": 1.7, "efficiency_of_an_ideal_solar_cell_0.5_μm_thick_by_direct_absorption_percent": 19.4}, "structure": {"cell": {"a": 11.213, "b": 3.815, "c": 11.554, "beta": 98.73}, "sites": [["Tb", "2e", 0.1845, 0.25, 0.0236], ["Sb", "2e", 0.3363, 0.25, 0.4096], ["Sb", "2e", 0.5787, 0.25, 0.1653], ["Sb", "2e", 0.9798, 0.25, 0.7051], ["S", "2e", 0.1179, 0.25, 0.4409], ["S", "2e", 0.2722, 0.25, 0.7926], ["S", "2e", 0.6257, 0.25, 0.4468], ["S", "2e", 0.6233, 0.25, 0.964], ["S", "2e", 0.7928, 0.25, 0.7909], ["S", "2e", 0.9575, 0.25, 0.1106]], "relaxed_in": "r²SCAN+rVV10", "starting_structure": "a calculated one from the Open Quantum Materials Database"}, "ground_state": {"method": "r²SCAN+rVV10", "program": "our DFT code", "energy_above_hull_meV_per_atom": 3, "magnetic_order_without_4f_moments": "none"}, "notes_on_the_results": {"notes": ["Every transition is moved up by 0.46 eV, which makes the least direct gap 1.53 eV, as in HSE06. That is also its band gap, to within 0.02 eV.", "The transition across r²SCAN+rVV10's least direct gap, at a point near k = (0.19, 0, 0.13), is weak: its Kane energy 2|p|²/m is 0.06 eV, as a mean over polarisations. The first transition at that point whose mean Kane energy is 1 eV or more lies 1.08 eV higher.", "Direct absorption that is under 1 per μm, but can still matter in a thick piece, begins at the least direct gap of 1.53 eV.", "Some polarisation reaches 1 per μm at 1.95 eV, and at 2.17 eV all of them do, a spread of 0.22 eV. The first polarisation lies at 7° from a and the last along b, 90° apart.", "Up to 9 eV, the mean ε₂, smoothed by 0.1 eV, has a peak of 16 at 4.3 eV.", "Light of 589 nm lies above the direct gap, so the index there is the real part of a complex one, which we haven't tested and which can change fast with the wavelength. The mean index rises by 0.3860 from 656 to 486 nm, for an Abbe number of 6.4, which doesn't count, since the crystal absorbs at or near those wavelengths.", "Sunlight (AM1.5G) offers 28.3 mA/cm² above the band gap of 1.52 eV, of which a film 500 nm thick on a mirror, with no reflection at its front, absorbs 17.5. With only the radiative loss of a perfect absorber with that gap, a film's efficiency would be 19.4%.", "Local fields would lower the index and the absorption most for light polarised perpendicular to its chains. If p, d or f levels of Sb form a band edge, spin–orbit coupling mixes them, which can brighten a weak or forbidden transition, though not one that parity forbids, and can shrink the spread between polarisations. The 4f electrons of Tb are held in the core, so every transition from or to them is missing, and the real crystal can absorb light below these onsets."]}, "run_times": {"this_property": ["Our DFT code, HSE06 single point with band energies (20 atoms, 36 k-points, bands at 5 k-points): 53 min on 32 vCPUs (Intel Xeon).", "Our DFT code, r²SCAN+rVV10 single point with independent-particle optics (20 atoms, 36 k-points, 192 bands, k·p interpolation between the k-points): 34 s on 16 vCPUs (Intel Xeon).", "Our DFT code, r²SCAN+rVV10 single point with independent-particle optics (20 atoms, 36 k-points, 1 k-point for the optics, 40 empty bands): 23 s on 16 vCPUs (Intel Xeon).", "Together these used 28 vCPU-hours."]}}